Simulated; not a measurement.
{"formula": "ZnAuO2", "space_group": "P-1", "property": "spin–orbit splittings at the band edges", "method": {"name": "r²SCAN with spin–orbit coupling", "program": "dft", "known_error": "In our tests on 11 semiconductors with no atom heavier than tellurium, r²SCAN's split-off energies were typically 5% under the measured ones (in Carrier and Wei, arXiv:cond-mat/0403409), while its gaps are usually too narrow, and its spin splittings have had only one test against measurement (Sakano et al., arXiv:1205.3005)."}, "notes": ["The bands, and so the gap, were made self-consistent with spin–orbit coupling, with no atom moved.", "The crystal has an inversion, which with time reversal keeps every level twofold, so no band's spins are split.", "Coordinates of k are in the reciprocal axes of the conventional cell.", "The remaining notes are on the crystal's structure and ground state.", "The gap of an oxide of Zn, Cd, In or tetravalent Sn in r²SCAN is often half the real one."], "values": {"r²SCAN_gap_without_the_coupling_eV": 0.87, "r²SCAN_gap_with_the_coupling_eV": 0.85, "valence_top_at": "zone-boundary point k = (0, 0, 0.5)", "conduction_bottom_at": "near k = (0.16, −0.36, 0.35)", "valence_spin_splitting_meV": 0, "valence_spin_splitting_coefficient_α_eV_Å": 0, "conduction_spin_splitting_meV": 0, "conduction_spin_splitting_coefficient_α_eV_Å": 0}, "structure": {"cell": {"a": 3.8, "b": 5.237, "c": 5.85, "alpha": 110.36, "beta": 108.85, "gamma": 97.42}, "sites": [["Zn", "2i", 0.2232, 0.774, 0.5128], ["Au", "1a", 0, 0, 0], ["Au", "1e", 0.5, 0.5, 0], ["O", "2i", 0.1253, 0.6533, 0.7833], ["O", "2i", 0.3682, 0.2042, 0.6325]], "relaxed_in": "r²SCAN", "starting_structure": "a calculated one from the Alexandria database"}, "ground_state": {"method": "r²SCAN", "program": "dft", "energy_above_hull_meV_per_atom": 86, "magnetic_order": "none"}, "notes_on_the_results": {"notes": ["Without the coupling, neither edge is a threefold level that lies clear of the other bands, so no split-off energy is given."]}, "run_times": {"this_property": ["r²SCAN+SOC single point with band energies (8 atoms, 175 k-points, with a search for the band edges over many further k-points): 14 s on 16 vCPUs (Intel Xeon)."]}}